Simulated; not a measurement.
{"formula": "Y2SnSe", "space_group": "I4_1/amd", "property": "band gap", "method": {"name": "HSE06, without phonons or spin–orbit coupling, but for the values that name the coupling", "program": "dft", "known_error": "In our tests HSE06 closed several narrow gaps, of up to 0.3 eV, and an optical one of 0.75 eV. A zero can also be false where the real crystal has a lower symmetry."}, "notes": ["The calculation keeps the crystal's symmetry, so it could miss a gap that needs orbitals or charges to order, or atoms to pair."], "structure": {"origin_choice": 2, "cell": {"a": 6.006, "c": 11.974}, "sites": [["Y", "8e", 0, 0.25, 0.1285], ["Sn", "4a", 0, 0.75, 0.125], ["Se", "4b", 0, 0.25, 0.375]], "relaxed_in": "r²SCAN+rVV10", "starting_structure": "a calculated one from the Alexandria database"}, "values": {"band_gap_eV": 0.0, "band_gap_with_spin_orbit_eV": 0.0}, "ground_state": {"method": "r²SCAN+rVV10", "program": "dft", "energy_above_hull_meV_per_atom": 2, "band_gap_eV": 0.0, "band_gap_with_spin_orbit_eV": 0.0, "magnetic_order": "none"}, "notes_on_the_results": {"notes": ["The valence and conduction bands overlap, by at least 0.65 eV.", "When HSE06 is made self-consistent with spin–orbit coupling, any gap is still under 0.05 eV."]}, "run_times": {"this_property": ["HSE06 single point with band energies (8 atoms, 75 k-points, bands at 9 k-points): 1.9 min on 16 vCPUs (Intel Xeon).", "HSE06+SOC single point with band energies (8 atoms, 75 k-points, bands at 3 k-points): 3.5 min on 32 vCPUs (AMD EPYC).", "Together these used 2.3 vCPU-hours."]}}